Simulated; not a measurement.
{"formula": "Pb2VO2F5", "space_group": "P-1", "property": "Seebeck coefficient against doping and temperature", "of": {"carriers": "holes"}, "method": {"name": "Boltzmann equation at a constant relaxation time, on r²SCAN's bands with spin–orbit coupling", "program": "The DFT code and BoltzTraP2 26.3.1", "known_error": "In our only tests with gaps over 1 eV in r²SCAN, on three oxides and TiCoSb, whose gaps reach 2.2 eV, it fell short of all 14 measured coefficients, typically by a third."}, "notes": ["BoltzTraP2 interpolated the bands from 92 k-points that symmetry leaves distinct, and misses further points near the edges by about 1 meV.", "Each mass is that of one parabolic band with as many holes and the same conductivity or Seebeck coefficient.", "The values without an axis are for grains of all orientations side by side. In so low a symmetry the axes are the conductivity's principal ones, which are found anew at each doping and temperature.", "While one sign of carrier conducts, the coefficient depends on how the relaxation time changes with energy, and not on its length. The second set of values has scattering in proportion to the density of states, which in doped crystals missed measurements by more, nearly always falling short, and sometimes had the wrong sign.", "The highest power factor is sought among the dopings of 10¹⁷ to 10²¹ per cm³ that give the coefficient the carriers' own sign, and leave the Fermi level within 0.5 eV of the gap.", "Doping only moves the Fermi level in the static crystal's bands, which is crude at 10²¹ per cm³. Phonon drag and polarons are left out, and whether the crystal can be so doped or so heated isn't calculated.", "The remaining notes are on the crystal's structure and ground state.", "In our tests on thirteen oxides of pentavalent V, the gap in r²SCAN was from 13% narrower than the measured one to 30% wider, and more often wider."], "structure": {"cell": {"a": 5.738, "b": 7.319, "c": 8.232, "alpha": 100.53, "beta": 109.45, "gamma": 109.98}, "sites": [["Pb", "2i", 0.0133, 0.241, 0.3899], ["Pb", "2i", 0.2976, 0.7892, 0.2382], ["V", "2i", 0.3907, 0.3091, 0.0929], ["O", "2i", 0.0855, 0.2336, 0.0904], ["O", "2i", 0.4697, 0.8236, 0.8021], ["F", "2i", 0.1405, 0.5981, 0.4105], ["F", "2i", 0.2678, 0.015, 0.4959], ["F", "2i", 0.2715, 0.149, 0.851], ["F", "2i", 0.2863, 0.5225, 0.9563], ["F", "2i", 0.452, 0.4489, 0.703]], "relaxed_in": "r²SCAN", "starting_structure": "a measured one from the Crystallography Open Database"}, "values": {"net_doping_per_cm3": [1e+18, 1e+19, 1e+20, 1e+21], "seebeck_coefficient_microvolt_per_K": {"300 K": [654, 456, 262, 89], "600 K": [727, 528, 331, 138], "900 K": [761, 563, 365, 168]}, "seebeck_coefficient_with_scattering_by_density_of_states_microvolt_per_K": {"300 K": [602, 404, 216, 83], "600 K": [698, 499, 304, 121], "900 K": [737, 538, 341, 146]}, "seebeck_coefficient_by_axis_microvolt_per_K": {"best conducting": {"300 K": [658, 460, 268, 96], "600 K": [735, 537, 339, 144], "900 K": [765, 567, 368, 169]}, "second": {"300 K": [643, 444, 248, 73], "600 K": [705, 506, 308, 114], "900 K": [735, 536, 338, 139]}, "third": {"300 K": [674, 476, 281, 100], "600 K": [752, 553, 356, 165], "900 K": [800, 602, 404, 211]}}, "conductivity_over_relaxation_time_1e18_per_ohm_m_s": {"300 K": [0.0098, 0.098, 0.96, 8.7], "600 K": [0.0087, 0.087, 0.86, 8.0], "900 K": [0.0078, 0.078, 0.77, 7.2]}, "conductivity_over_relaxation_time_by_axis_1e18_per_ohm_m_s": {"best conducting": {"300 K": [0.015, 0.15, 1.4, 14], "600 K": [0.014, 0.14, 1.4, 13], "900 K": [0.013, 0.13, 1.3, 12]}, "second": {"300 K": [0.011, 0.11, 1.1, 8.4], "600 K": [0.0089, 0.088, 0.86, 7.1], "900 K": [0.007, 0.07, 0.69, 5.9]}, "third": {"300 K": [0.0033, 0.033, 0.33, 3.5], "600 K": [0.0034, 0.034, 0.35, 3.5], "900 K": [0.0036, 0.036, 0.36, 3.6]}}, "fermi_level_below_the_valence_band_top_eV": {"300 K": [-0.13, -0.07, -0.01, 0.09], "600 K": [-0.32, -0.2, -0.08, 0.07], "900 K": [-0.53, -0.35, -0.17, 0.04]}, "conductivity_mass_in_electron_masses": {"300 K": [2.9, 2.9, 2.9, 3.2], "600 K": [3.2, 3.2, 3.3, 3.5], "900 K": [3.6, 3.6, 3.7, 3.9]}, "seebeck_mass_in_electron_masses": {"300 K": [3.5, 3.5, 3.5, 3.1], "600 K": [3.0, 3.0, 3.0, 2.7], "900 K": [2.7, 2.7, 2.6, 2.4]}, "highest_power_factor_over_relaxation_time_1e10_W_per_m_K2_s": {"300 K": 8.8, "600 K": 16, "900 K": 20}, "doping_at_that_power_factor_per_cm3": {"300 K": 4e+20, "600 K": 7e+20, "900 K": 9e+20}, "seebeck_coefficient_at_that_power_factor_microvolt_per_K": {"300 K": 151, "600 K": 173, "900 K": 181}, "gap_of_these_bands_eV": 2.77}, "ground_state": {"method": "r²SCAN", "program": "dft", "energy_above_hull_meV_per_atom": 0, "magnetic_order": "none"}, "notes_on_the_results": {"notes": ["The bands have a gap of 2.77 eV, against a gap of 2.80 eV without spin–orbit coupling.", "Within 0.3 eV of their top, the valence bands have maxima at the zone-boundary point k = (0, 0, 0.5) (one valley) and at a point near k = (0.07, 0.33, −0.1) (2 valleys, 0.22 eV lower). Here k is in the reciprocal axes of the conventional cell. Valleys with a barrier of under 15 meV between them count as one."]}, "run_times": {"this_property": ["r²SCAN+SOC single point with band energies, 2 runs (20 atoms, 36 k-points): 27 s (bands at 47 k-points) and 47 s (bands at 85 k-points) on 16 vCPUs (AMD EPYC).", "BoltzTraP2, band interpolation and Boltzmann transport (20 atoms, 11 bands, 92 irreducible k-points): 4 s on 4 vCPUs (AMD EPYC).", "BoltzTraP2, band interpolation and search for valleys (20 atoms, 11 bands, 92 irreducible k-points): 2 s on 4 vCPUs (AMD EPYC).", "Together these used 20 vCPU-minutes."]}}